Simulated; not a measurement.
{"formula": "ZnIn2TeSe3", "space_group": "P1", "property": "point defect", "of": {"defect": "In on Zn's site"}, "method": {"name": "r²SCAN+rVV10 supercell at one k-point, searched from several starting structures in PBEsol, corrected for its size, and set against HSE06's band edges", "program": "VASP 6.6.1, with our DFT code for the band edges and the permittivity, and pydefect 0.10.1 for the correction"}, "notes": ["Charges from +1 to −1 were calculated, in a supercell of 49 atoms whose images lie 11.0 Å apart. There, at one mean-value k-point, away from Γ, VASP relaxed eleven defect structures with PBEsol, and then, with r²SCAN+rVV10, the best at each charge that the defect held. A relaxation stops, often at its first step in the second functional, once it is predicted to gain under 4 meV more in the first or 8 meV in the second, and that gain is counted. One that runs out of steps may have up to 50 meV left. The size correction (after Kumagai and Oba) uses a static permittivity of 10.3 to 11.1 by axis.", "Only the nearest neighbours are listed, so longer bonds may be left out.", "The remaining notes are on the crystal's structure and ground state.", "The gap in r²SCAN+rVV10 is typically 20 to 30% too narrow, by our tests."], "values": {"host_band_gap_eV": 1.66, "stable_charges": [1, 0], "transition_levels": [{"charges": "+1/0", "above_valence_band_eV": 1.64, "below_conduction_band_eV": 0.02, "kind": "shallow donor"}], "formation_energy_with_fermi_level_at_valence_band_top_eV": {"+1": -0.89, "0": 0.75, "-1": 2.72}, "formation_energy_with_fermi_level_in_mid_gap_eV": -0.06, "growth_for_these_energies": {"favours_the_defect": "most", "chemical_potentials_from_elements_at_0_K_eV": {"In": -0.52, "Zn": -0.84}, "in_equilibrium_with": ["the phases into which the crystal would decompose, in its place", "solid ZnIn₂Te₄ from the Materials Project", "solid InTe (structure by analogy)", "solid In₇Te₁₀ from the Materials Project"]}, "opposite_growth": {"chemical_potentials_from_elements_at_0_K_eV": {"In": -1.05, "Zn": -1.19}, "in_equilibrium_with": ["the phases into which the crystal would decompose, in its place", "solid ZnIn₂Se₄ from the Materials Project", "solid ZnIn₂Te₄ from the Materials Project", "solid In₂Te₅ from the Materials Project", "solid ZnSe from the Materials Project"], "adds_to_formation_energy_eV": 0.18}}, "structure": {"cell": {"a": 5.817, "b": 5.836, "c": 7.105, "alpha": 113.3, "beta": 113.18, "gamma": 90.82}, "sites": [["Zn", "1a", 0, 0, 0], ["In", "1a", 0.2588, 0.7745, 0.5139], ["In", "1a", 0.4881, 0.5154, 0.0026], ["Te", "1a", 0.8619, 0.3536, 0.2822], ["Se", "1a", 0.0892, 0.1414, 0.7466], ["Se", "1a", 0.385, 0.9214, 0.26], ["Se", "1a", 0.6464, 0.6243, 0.7455]], "relaxed_in": "r²SCAN+rVV10", "starting_structure": "a calculated one from the Open Quantum Materials Database"}, "ground_state": {"method": "r²SCAN+rVV10", "program": "our DFT code", "energy_above_hull_meV_per_atom": 9, "magnetic_order": "none"}, "notes_on_the_results": {"notes": ["Aligned by the mean electrostatic potential, HSE06's valence-band top lies 0.23 eV below r²SCAN+rVV10's, and its conduction-band bottom 0.20 eV above r²SCAN+rVV10's, whose gap is 1.23 eV with the supercell's settings. These values leave out spin–orbit coupling, which narrows the ground state's gap by 0.10 eV. Unless it is said below, a deep level stays put while those edges move, so its depth changes by that edge's shift.", "The level (+1/0) is shallow: no deeper state of its electron was found by a search that began in PBEsol, and a hydrogen-like model with a calculated band mass of 0.15 free-electron masses binds it by roughly 0.018 eV. No negative state was found to be stable in the gap (though the crossing (+1/−1) lies only 0.15 eV inside the conduction band).", "At a charge of +1, it has 3 Se at 2.61 Å and 1 Te at 2.77 Å, where Zn had 3 Se at 2.47 Å and 1 Te at 2.64 Å.", "At a charge of −1 it or the atoms near it can rearrange, but the best such structure that was found misses being stable by 0.31 eV where it comes nearest: it has 3 Se at 2.75 to 2.98 Å, 1 In at 2.85 Å and 1 Te at 3.12 Å, where Zn had 3 Se at 2.47 Å and 1 Te at 2.64 Å, and lies 0.8 Å off the site, and one Se atom has moved 0.8 Å away from the defect's site.", "These energies put the crystal 9 meV per atom above its competing phases of other formulas, which is within the functional's error, so it is taken as level with them, which narrows the chemical potentials' range or fixes them.", "With the Fermi level less than 0.89 eV above the valence-band top its energy is below zero, so it would form until it had pushed the Fermi level back."], "on_the_method": {"known_error": "This sort of defect wasn't checked systematically, but donors' levels deeper than 0.1 eV were 0.4 eV from measured ones on average, and anion vacancies' 0.6 eV; formation energies were 0.5 eV off for Schottky and Frenkel pairs, nearly all in halides, and a like calculation of neutral oxygen vacancies was 0.8 eV off."}}, "run_times": {"this_property": ["Our DFT code, r²SCAN single point (7 atoms, 4×4×4 k-mesh): 17 s on 4 vCPUs (AMD EPYC).", "Our DFT code, r²SCAN single point (7 atoms, 240 k-points): 18 s on 16 vCPUs (AMD EPYC).", "Our DFT code, r²SCAN single point with band energies (7 atoms, 4×4×4 k-mesh, bands at 196 k-points): 18 s on 16 vCPUs (AMD EPYC).", "Our DFT code, r²SCAN single point with band energies (7 atoms, 4×4×4 k-mesh, bands at 7 k-points): 17 s on 4 vCPUs (AMD EPYC).", "Our DFT code, HSE06 single point with band energies (7 atoms, 100 k-points, bands at 2 k-points): 4.0 min on 16 vCPUs (AMD EPYC).", "Our DFT code, r²SCAN single point with band energies (7 atoms, 100 k-points, bands at 4 k-points): 18 s on 4 vCPUs (AMD EPYC).", "Our DFT code, r²SCAN DFPT Γ-point phonons, permittivity and Born charges with their ground state (7 atoms, 150 k-points, 648-point k-mesh for the density and further k-points of its own for the field's response): 4.7 min on 16 vCPUs (AMD EPYC).", "pydefect, finite-size charge corrections, 15 runs: 2 to 4 s each on 4 vCPUs, summing to 37 s.", "Its runs, timed or not, include those on the perfect crystal, and any on an element, but not those behind its hull of competing phases."]}}